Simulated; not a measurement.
{"material": "amorphous Hf₀.₉Y₀.₁O₁.₉₅ on 4H-SiC", "family": "amorphous insulators on GaN and silicon carbide", "design": {"channel": "4H-SiC", "host": "Hf", "guest": "Y", "share": 0.1, "nitrogen": 0}, "what": "one periodic stack of amorphous Hf₀.₉Y₀.₁O₁.₉₅ and 4H-SiC(0001), with two interfaces", "formula": "Hf32Y4C120H24O82Si120", "method": "Quenched from the melt with the learned potential PET-MAD, and partly relaxed in r²SCAN with the channel's inner planes held. The barriers use this stack's line-up, HSE06 edges for the channel, and dielectric-dependent PBE0 edges for the vibrating glass. The channel is two mirrored halves, whose backs are capped with hydrogen and face each other across a gap.", "check_against_measurements": {"summary": "Barriers for holes were compared with 18 photoemission values from three groups, mostly of simple oxides on GaN. A change of insulator within one group's values was 0.63 eV off, against 1.03 eV for predicting no change, but among the metal oxides alone it was hardly better than predicting no change. Barriers for electrons failed the same check (1.6 eV off, no better than no change), and oxynitrides, the interface's own dipole and the other properties are unchecked.", "properties": {"barrier for holes": {"bar": "missed, with an error in a change of 0.63 eV, where 0.5 was allowed and predicting no change gives 1.03", "least_change_taken_as_resolved": "0.65 eV"}}, "failed": {"barrier for electrons": "an error in a change of 1.63 eV, against a bar of 0.50 and 1.60 for predicting no change"}}, "known_limit": "Against 12 measured cases on GaN and SiC, ten of this method's conduction edges were within about 0.8 eV, as often high as low. MgO's was about 3 eV too low, and that of an oxide of Al and Ti 1.5 eV too high. So a change in the barrier for electrons between insulators was no better than predicting none.", "caveats": ["By our own rule, a cell is partly crystallised if its cations' strongest Bragg peak is over half a perfect crystal's. Glassy ones have 0.15 to 0.4 of it, and some lie between.", "The hybrid's gaps of these glasses can miss those of real films by about 2 eV either way. Silica's is 9.9 eV against a measured 8.9 (Afanas'ev and Stesmans, 2000), and MgO's barriers on GaN are 2.3 eV for holes and 0.1 for electrons, against a measured 1.2 and 2.8 (Supardan and colleagues, 2019)."], "against_photoemission": "This very pair wasn't compared. In the check's HfO₂ on 4H-SiC, the insulator's conduction edge over the channel's valence edge is 0.23 eV above one group's measured value, and the barrier for holes is 0.57 eV above one group's measured value. This design may miss by another amount.", "quench_ps": 13.8, "partly_crystallised": false, "strongest_bragg_peak_of_the_cations": 0.278, "barriers_ev": {"electrons": 1.231, "holes": 1.799}, "r2scan_gap_at_one_k_point_ev": 2.833, "largest_force_left_ev_angstrom": 0.285, "structure_from_learned_potential": {"lattice_angstrom": [[9.228, 5.328, 0.0], [-9.228, 5.328, 0.0], [0.0, 0.0, 46.692]], "sites_fractional": [["Si", 0.9981, 0.4991, 0.5863], ["Si", 0.1635, 0.8314, 0.5871], ["Si", 0.9973, 0.9956, 0.5875], ["Si", 0.1645, 0.3311, 0.5881], ["Si", 0.3273, 0.6609, 0.585], ["Si", 0.333, 0.1671, 0.5888], ["Si", 0.4955, 0.498, 0.5879], ["Si", 0.6591, 0.8289, 0.5871], ["Si", 0.4969, 0.9968, 0.5858], ["Si", 0.6652, 0.3306, 0.5876], ["Si", 0.8275, 0.6647, 0.5871], ["Si", 0.8296, 0.1636, 0.5881], ["C", 0.1634, 0.6655, 0.5729], ["C", 0.3307, 0.9999, 0.5741], ["C", 0.165, 0.1647, 0.5748], ["C", 0.3296, 0.4953, 0.5732], ["C", 0.4952, 0.8298, 0.5728], ["C", 0.4988, 0.3324, 0.5745], ["C", 0.6616, 0.6639, 0.5737], ["C", 0.8296, 0.9964, 0.5744], ["C", 0.6645, 0.1646, 0.5736], ["C", 0.8303, 0.4985, 0.574], ["C", 0.9962, 0.83, 0.5734], ["C", 0.998, 0.3309, 0.5741], ["Si", 0.1659, 0.6666, 0.5327], ["Si", 0.3327, 0.0004, 0.5333], ["Si", 0.1666, 0.1665, 0.5336], ["Si", 0.3326, 0.4987, 0.5329], ["Si", 0.4994, 0.8328, 0.5326], ["Si", 0.4997, 0.3331, 0.5335], ["Si", 0.6658, 0.6662, 0.5332], ["Si", 0.8326, 0.9993, 0.5335], ["Si", 0.6665, 0.1666, 0.5331], ["Si", 0.8326, 0.4997, 0.5332], ["Si", 0.9992, 0.8328, 0.5331], ["Si", 0.9998, 0.3327, 0.5334], ["C", 0.1667, 0.5, 0.5196], ["C", 0.3333, 0.8333, 0.5196], ["C", 0.1667, 1.0, 0.5196], ["C", 0.3333, 0.3333, 0.5196], ["C", 0.5, 0.6667, 0.5196], ["C", 0.5, 0.1667, 0.5196], ["C", 0.6667, 0.5, 0.5196], ["C", 0.8333, 0.8333, 0.5196], ["C", 0.6667, 1.0, 0.5196], ["C", 0.8333, 0.3333, 0.5196], ["C", 0.0, 0.6667, 0.5196], ["C", 0.0, 0.1667, 0.5196], ["Si", 0.1667, 0.5, 0.4791], ["Si", 0.3333, 0.8333, 0.4791], ["Si", 0.1667, 1.0, 0.4791], ["Si", 0.3333, 0.3333, 0.4791], ["Si", 0.5, 0.6667, 0.4791], ["Si", 0.5, 0.1667, 0.4791], ["Si", 0.6667, 0.5, 0.4791], ["Si", 0.8333, 0.8333, 0.4791], ["Si", 0.6667, 1.0, 0.4791], ["Si", 0.8333, 0.3333, 0.4791], ["Si", 0.0, 0.6667, 0.4791], ["Si", 0.0, 0.1667, 0.4791], ["C", 0.1667, 0.6667, 0.4656], ["C", 0.3333, 0.0, 0.4656], ["C", 0.1667, 0.1667, 0.4656], ["C", 0.3333, 0.5, 0.4656], ["C", 0.5, 0.8333, 0.4656], ["C", 0.5, 0.3333, 0.4656], ["C", 0.6667, 0.6667, 0.4656], ["C", 0.8333, 0.0, 0.4656], ["C", 0.6667, 0.1667, 0.4656], ["C", 0.8333, 0.5, 0.4656], ["C", 0.0, 0.8333, 0.4656], ["C", 0.0, 0.3333, 0.4656], ["Si", 0.1667, 0.6667, 0.4251], ["Si", 0.3333, 0.0, 0.4251], ["Si", 0.1667, 0.1667, 0.4251], ["Si", 0.3333, 0.5, 0.4251], ["Si", 0.5, 0.8333, 0.4251], ["Si", 0.5, 0.3333, 0.4251], ["Si", 0.6667, 0.6667, 0.4251], ["Si", 0.8333, 0.0, 0.4251], ["Si", 0.6667, 0.1667, 0.4251], ["Si", 0.8333, 0.5, 0.4251], ["Si", 0.0, 0.8333, 0.4251], ["Si", 0.0, 0.3333, 0.4251], ["C", 1.0, 0.5, 0.4118], ["C", 0.1667, 0.8333, 0.4118], ["C", 0.0, 0.0, 0.4118], ["C", 0.1667, 0.3333, 0.4118], ["C", 0.3333, 0.6667, 0.4118], ["C", 0.3333, 0.1667, 0.4118], ["C", 0.5, 0.5, 0.4118], ["C", 0.6667, 0.8333, 0.4118], ["C", 0.5, 1.0, 0.4118], ["C", 0.6667, 0.3333, 0.4118], ["C", 0.8333, 0.6667, 0.4118], ["C", 0.8333, 0.1667, 0.4118], ["Si", 1.0, 0.5, 0.3712], ["Si", 0.1667, 0.8333, 0.3712], ["Si", 0.0, 0.0, 0.3712], ["Si", 0.1667, 0.3333, 0.3712], ["Si", 0.3333, 0.6667, 0.3712], ["Si", 0.3333, 0.1667, 0.3712], ["Si", 0.5, 0.5, 0.3712], ["Si", 0.6667, 0.8333, 0.3712], ["Si", 0.5, 1.0, 0.3712], ["Si", 0.6667, 0.3333, 0.3712], ["Si", 0.8333, 0.6667, 0.3712], ["Si", 0.8333, 0.1667, 0.3712], ["C", 0.1667, 0.6667, 0.3577], ["C", 0.3333, 0.0, 0.3577], ["C", 0.1667, 0.1667, 0.3577], ["C", 0.3333, 0.5, 0.3577], ["C", 0.5, 0.8333, 0.3577], ["C", 0.5, 0.3333, 0.3577], ["C", 0.6667, 0.6667, 0.3577], ["C", 0.8333, 0.0, 0.3577], ["C", 0.6667, 0.1667, 0.3577], ["C", 0.8333, 0.5, 0.3577], ["C", 0.0, 0.8333, 0.3577], ["C", 0.0, 0.3333, 0.3577], ["H", 0.1667, 0.6667, 0.3348], ["H", 0.3333, 0.0, 0.3348], ["H", 0.1667, 0.1667, 0.3348], ["H", 0.3333, 0.5, 0.3348], ["H", 0.5, 0.8333, 0.3348], ["H", 0.5, 0.3333, 0.3348], ["H", 0.6667, 0.6667, 0.3348], ["H", 0.8333, 0.0, 0.3348], ["H", 0.6667, 0.1667, 0.3348], ["H", 0.8333, 0.5, 0.3348], ["H", 0.0, 0.8333, 0.3348], ["H", 0.0, 0.3333, 0.3348], ["Si", 0.0042, 0.5076, 0.0002], ["Si", 0.1702, 0.8372, 0.0005], ["Si", 0.0015, 0.0049, 0.9984], ["Si", 0.1697, 0.3398, 0.9992], ["Si", 0.3358, 0.6724, 0.0014], ["Si", 0.3321, 0.1697, 0.0005], ["Si", 0.5001, 0.4998, 0.9995], ["Si", 0.6679, 0.837, 0.0003], ["Si", 0.5046, 0.0049, 0.0018], ["Si", 0.6676, 0.3359, 0.0005], ["Si", 0.8338, 0.6723, 0.9989], ["Si", 0.8388, 0.1769, 0.9984], ["C", 0.1692, 0.6718, 0.0143], ["C", 0.3346, 0.0042, 0.0136], ["C", 0.1663, 0.1708, 0.0129], ["C", 0.3357, 0.5038, 0.0132], ["C", 0.5027, 0.8368, 0.0144], ["C", 0.4999, 0.3346, 0.0137], ["C", 0.6671, 0.6681, 0.0129], ["C", 0.8358, 0.0058, 0.0122], ["C", 0.6714, 0.1719, 0.0136], ["C", 0.8348, 0.5053, 0.0126], ["C", 0.0016, 0.8375, 0.0124], ["C", 0.0046, 0.3404, 0.0132], ["Si", 0.1669, 0.6674, 0.0543], ["Si", 0.3332, 0.0008, 0.0541], ["Si", 0.1662, 0.1673, 0.0536], ["Si", 0.3335, 0.5003, 0.0538], ["Si", 0.5006, 0.8337, 0.0544], ["Si", 0.4998, 0.3335, 0.054], ["Si", 0.6667, 0.6665, 0.0536], ["Si", 0.8341, 0.0015, 0.0533], ["Si", 0.668, 0.1677, 0.0539], ["Si", 0.8335, 0.5011, 0.0536], ["Si", 0.0, 0.834, 0.0535], ["Si", 0.0009, 0.3344, 0.0536], ["C", 0.1667, 0.5, 0.0673], ["C", 0.3333, 0.8333, 0.0673], ["C", 0.1667, 1.0, 0.0673], ["C", 0.3333, 0.3333, 0.0673], ["C", 0.5, 0.6667, 0.0673], ["C", 0.5, 0.1667, 0.0673], ["C", 0.6667, 0.5, 0.0673], ["C", 0.8333, 0.8333, 0.0673], ["C", 0.6667, 1.0, 0.0673], ["C", 0.8333, 0.3333, 0.0673], ["C", 0.0, 0.6667, 0.0673], ["C", 0.0, 0.1667, 0.0673], ["Si", 0.1667, 0.5, 0.1078], ["Si", 0.3333, 0.8333, 0.1078], ["Si", 0.1667, 1.0, 0.1078], ["Si", 0.3333, 0.3333, 0.1078], ["Si", 0.5, 0.6667, 0.1078], ["Si", 0.5, 0.1667, 0.1078], ["Si", 0.6667, 0.5, 0.1078], ["Si", 0.8333, 0.8333, 0.1078], ["Si", 0.6667, 1.0, 0.1078], ["Si", 0.8333, 0.3333, 0.1078], ["Si", 0.0, 0.6667, 0.1078], ["Si", 0.0, 0.1667, 0.1078], ["C", 0.1667, 0.6667, 0.1214], ["C", 0.3333, 0.0, 0.1214], ["C", 0.1667, 0.1667, 0.1214], ["C", 0.3333, 0.5, 0.1214], ["C", 0.5, 0.8333, 0.1214], ["C", 0.5, 0.3333, 0.1214], ["C", 0.6667, 0.6667, 0.1214], ["C", 0.8333, 0.0, 0.1214], ["C", 0.6667, 0.1667, 0.1214], ["C", 0.8333, 0.5, 0.1214], ["C", 0.0, 0.8333, 0.1214], ["C", 0.0, 0.3333, 0.1214], ["Si", 0.1667, 0.6667, 0.1618], ["Si", 0.3333, 0.0, 0.1618], ["Si", 0.1667, 0.1667, 0.1618], ["Si", 0.3333, 0.5, 0.1618], ["Si", 0.5, 0.8333, 0.1618], ["Si", 0.5, 0.3333, 0.1618], ["Si", 0.6667, 0.6667, 0.1618], ["Si", 0.8333, 0.0, 0.1618], ["Si", 0.6667, 0.1667, 0.1618], ["Si", 0.8333, 0.5, 0.1618], ["Si", 0.0, 0.8333, 0.1618], ["Si", 0.0, 0.3333, 0.1618], ["C", 1.0, 0.5, 0.1751], ["C", 0.1667, 0.8333, 0.1751], ["C", 0.0, 0.0, 0.1751], ["C", 0.1667, 0.3333, 0.1751], ["C", 0.3333, 0.6667, 0.1751], ["C", 0.3333, 0.1667, 0.1751], ["C", 0.5, 0.5, 0.1751], ["C", 0.6667, 0.8333, 0.1751], ["C", 0.5, 1.0, 0.1751], ["C", 0.6667, 0.3333, 0.1751], ["C", 0.8333, 0.6667, 0.1751], ["C", 0.8333, 0.1667, 0.1751], ["Si", 1.0, 0.5, 0.2157], ["Si", 0.1667, 0.8333, 0.2157], ["Si", 0.0, 0.0, 0.2157], ["Si", 0.1667, 0.3333, 0.2157], ["Si", 0.3333, 0.6667, 0.2157], ["Si", 0.3333, 0.1667, 0.2157], ["Si", 0.5, 0.5, 0.2157], ["Si", 0.6667, 0.8333, 0.2157], ["Si", 0.5, 1.0, 0.2157], ["Si", 0.6667, 0.3333, 0.2157], ["Si", 0.8333, 0.6667, 0.2157], ["Si", 0.8333, 0.1667, 0.2157], ["C", 0.1667, 0.6667, 0.2292], ["C", 0.3333, 0.0, 0.2292], ["C", 0.1667, 0.1667, 0.2292], ["C", 0.3333, 0.5, 0.2292], ["C", 0.5, 0.8333, 0.2292], ["C", 0.5, 0.3333, 0.2292], ["C", 0.6667, 0.6667, 0.2292], ["C", 0.8333, 0.0, 0.2292], ["C", 0.6667, 0.1667, 0.2292], ["C", 0.8333, 0.5, 0.2292], ["C", 0.0, 0.8333, 0.2292], ["C", 0.0, 0.3333, 0.2292], ["H", 0.1667, 0.6667, 0.2521], ["H", 0.3333, 0.0, 0.2521], ["H", 0.1667, 0.1667, 0.2521], ["H", 0.3333, 0.5, 0.2521], ["H", 0.5, 0.8333, 0.2521], ["H", 0.5, 0.3333, 0.2521], ["H", 0.6667, 0.6667, 0.2521], ["H", 0.8333, 0.0, 0.2521], ["H", 0.6667, 0.1667, 0.2521], ["H", 0.8333, 0.5, 0.2521], ["H", 0.0, 0.8333, 0.2521], ["H", 0.0, 0.3333, 0.2521], ["O", 0.4454, 0.7758, 0.9183], ["O", 0.8395, 0.8454, 0.6668], ["O", 0.6849, 0.0035, 0.8542], ["Hf", 0.3653, 0.786, 0.713], ["Hf", 0.5512, 0.3239, 0.8261], ["Hf", 0.5162, 0.4826, 0.8793], ["O", 0.9692, 0.3521, 0.6687], ["O", 0.6917, 0.2974, 0.7946], ["Hf", 0.1753, 0.0756, 0.7108], ["O", 0.4685, 0.9559, 0.6788], ["O", 0.6872, 0.5088, 0.8541], ["O", 0.7419, 0.9276, 0.9039], ["Hf", 0.5009, 0.1152, 0.7648], ["Hf", 0.6607, 0.6707, 0.8205], ["O", 0.6279, 0.4052, 0.904], ["O", 0.3361, 0.6783, 0.9662], ["O", 0.3798, 0.2074, 0.6871], ["Hf", 0.0302, 0.1548, 0.8175], ["O", 0.4192, 0.2417, 0.8631], ["O", 0.3243, 0.1736, 0.9646], ["O", 0.1661, 0.8887, 0.8552], ["O", 0.1727, 0.4933, 0.9174], ["O", 0.4901, 0.5009, 0.6232], ["O", 0.67, 0.8311, 0.9656], ["Hf", 0.7982, 0.4268, 0.8789], ["O", 0.828, 0.1612, 0.6228], ["O", 0.3521, 0.6284, 0.8666], ["Hf", 0.5046, 0.2987, 0.9381], ["Hf", 0.8363, 0.4168, 0.6538], ["Hf", 0.7179, 0.4645, 0.7644], ["O", 0.438, 0.689, 0.7369], ["O", 0.999, 0.9872, 0.6227], ["O", 0.3185, 0.096, 0.7446], ["O", 0.1728, 0.3371, 0.6239], ["O", 0.1769, 0.3469, 0.9632], ["O", 0.8563, 0.2074, 0.9642], ["Hf", 0.0022, 0.6884, 0.9359], ["Hf", 0.0044, 0.8172, 0.6496], ["Hf", 0.1625, 0.5022, 0.6518], ["O", 0.4934, 0.9872, 0.6209], ["O", 0.6558, 0.3337, 0.9656], ["O", 0.0107, 0.0113, 0.963], ["Hf", 0.3259, 0.0495, 0.8809], ["O", 0.3986, 0.9019, 0.8712], ["Hf", 0.5691, 0.3689, 0.7086], ["O", 0.355, 0.3517, 0.9165], ["O", 0.56, 0.6237, 0.9141], ["O", 0.899, 0.767, 0.908], ["O", 0.8405, 0.6892, 0.9629], ["O", 0.2846, 0.4568, 0.6747], ["O", 0.6229, 0.4982, 0.7982], ["O", 0.1301, 0.1608, 0.6743], ["O", 0.1165, 0.8938, 0.6854], ["Y", 0.9246, 0.0926, 0.6551], ["O", 0.9036, 0.4979, 0.9182], ["O", 0.8558, 0.1009, 0.7959], ["O", 0.8298, 0.2646, 0.8975], ["Hf", 0.1974, 0.7092, 0.8651], ["O", 0.6329, 0.8143, 0.6223], ["O", 0.0983, 0.0485, 0.7919], ["O", 0.6737, 0.2976, 0.6806], ["O", 0.7489, 0.5425, 0.7233], ["O", 0.1804, 0.7239, 0.7295], ["Y", 0.5634, 0.8347, 0.7685], ["O", 0.741, 0.7945, 0.7818], ["Hf", 0.9715, 0.3553, 0.933], ["Y", 0.4945, 0.1378, 0.6543], ["Hf", 0.1539, 0.1607, 0.9348], ["Hf", 0.4501, 0.8151, 0.6487], ["O", 0.489, 0.4841, 0.9643], ["O", 0.4854, 0.6945, 0.8074], ["O", 0.6384, 0.7133, 0.8623], ["O", 0.179, 0.6214, 0.8273], ["O", 0.3156, 0.651, 0.6202], ["Hf", 0.3075, 0.5393, 0.8243], ["Y", 0.9859, 0.7056, 0.7168], ["O", 0.6792, 0.2638, 0.8491], ["O", 0.6449, 0.2749, 0.7401], ["O", 0.9843, 0.0291, 0.856], ["O", 0.5532, 0.4771, 0.6738], ["Hf", 0.3555, 0.5471, 0.936], ["O", 0.26, 0.6931, 0.6717], ["O", 0.2062, 0.3419, 0.8023], ["O", 0.1764, 0.8304, 0.9648], ["O", 0.9407, 0.2483, 0.8439], ["O", 0.4859, 0.3912, 0.7487], ["O", 0.5005, 0.9989, 0.9675], ["O", 0.4359, 0.0906, 0.9193], ["O", 0.0129, 0.1948, 0.9142], ["Hf", 0.3621, 0.8808, 0.9378], ["O", 0.4888, 0.9572, 0.7407], ["O", 0.8826, 0.7774, 0.8246], ["O", 0.0108, 0.5234, 0.9651], ["O", 0.1559, 0.8306, 0.6219], ["O", 0.5439, 0.7434, 0.6745], ["Hf", 0.3309, 0.3264, 0.656], ["O", 0.1652, 0.0411, 0.9042], ["Hf", 0.9628, 0.8251, 0.8639], ["Hf", 0.9458, 0.8481, 0.7773], ["Hf", 0.2913, 0.2511, 0.7677], ["O", 0.181, 0.7793, 0.9105], ["O", 0.0008, 0.5007, 0.6215], ["Hf", 0.7423, 0.7833, 0.9313], ["O", 0.6713, 0.3251, 0.623], ["O", 0.0052, 0.9065, 0.7366], ["O", 0.9736, 0.6211, 0.8671], ["O", 0.9127, 0.6486, 0.769], ["O", 0.818, 0.6678, 0.6225], ["O", 0.553, 0.0087, 0.7964], ["O", 0.1617, 0.2187, 0.7361], ["Hf", 0.8727, 0.116, 0.8794], ["Hf", 0.5434, 0.8251, 0.8785], ["O", 0.4431, 0.4627, 0.8382], ["Hf", 0.6509, 0.6713, 0.6527], ["Hf", 0.726, 0.1465, 0.8195], ["O", 0.9215, 0.6154, 0.6701], ["O", 0.4061, 0.1918, 0.7971], ["O", 0.3454, 0.1812, 0.6243]]}, "structure_after_r2scan": {"lattice_angstrom": [[9.228, 5.328, 0.0], [-9.228, 5.328, 0.0], [0.0, 0.0, 46.692]], "sites_fractional": [["Si", 0.998, 0.4973, 0.5861], ["Si", 0.1632, 0.8297, 0.5868], ["Si", 0.9976, 0.994, 0.5873], ["Si", 0.1647, 0.329, 0.5877], ["Si", 0.3268, 0.659, 0.5846], ["Si", 0.3331, 0.1654, 0.5885], ["Si", 0.4959, 0.4966, 0.5879], ["Si", 0.6592, 0.8271, 0.5871], ["Si", 0.4965, 0.9949, 0.5853], ["Si", 0.665, 0.3287, 0.5874], ["Si", 0.8274, 0.6632, 0.5869], ["Si", 0.8296, 0.162, 0.5881], ["C", 0.1631, 0.6639, 0.5727], ["C", 0.3305, 0.9984, 0.5739], ["C", 0.165, 0.1629, 0.5746], ["C", 0.3301, 0.4939, 0.5731], ["C", 0.4953, 0.8281, 0.5727], ["C", 0.4989, 0.3312, 0.5744], ["C", 0.6618, 0.6627, 0.5737], ["C", 0.8297, 0.995, 0.5746], ["C", 0.6644, 0.1629, 0.5735], ["C", 0.8303, 0.4972, 0.5739], ["C", 0.996, 0.8286, 0.5733], ["C", 0.998, 0.3293, 0.5741], ["Si", 0.1658, 0.6663, 0.5327], ["Si", 0.3326, 0.0002, 0.5333], ["Si", 0.1666, 0.1661, 0.5336], ["Si", 0.3327, 0.4984, 0.5329], ["Si", 0.4994, 0.8324, 0.5326], ["Si", 0.4998, 0.333, 0.5336], ["Si", 0.6657, 0.6659, 0.5332], ["Si", 0.8326, 0.9989, 0.5336], ["Si", 0.6666, 0.1663, 0.5331], ["Si", 0.8326, 0.4995, 0.5332], ["Si", 0.9991, 0.8324, 0.5331], ["Si", 0.9998, 0.3323, 0.5334], ["C", 0.1667, 0.5, 0.5196], ["C", 0.3333, 0.8333, 0.5196], ["C", 0.1667, 1.0, 0.5196], ["C", 0.3333, 0.3333, 0.5196], ["C", 0.5, 0.6667, 0.5196], ["C", 0.5, 0.1667, 0.5196], ["C", 0.6667, 0.5, 0.5196], ["C", 0.8333, 0.8333, 0.5196], ["C", 0.6667, 1.0, 0.5196], ["C", 0.8333, 0.3333, 0.5196], ["C", 0.0, 0.6667, 0.5196], ["C", 0.0, 0.1667, 0.5196], ["Si", 0.1667, 0.5, 0.4791], ["Si", 0.3333, 0.8333, 0.4791], ["Si", 0.1667, 1.0, 0.4791], ["Si", 0.3333, 0.3333, 0.4791], ["Si", 0.5, 0.6667, 0.4791], ["Si", 0.5, 0.1667, 0.4791], ["Si", 0.6667, 0.5, 0.4791], ["Si", 0.8333, 0.8333, 0.4791], ["Si", 0.6667, 1.0, 0.4791], ["Si", 0.8333, 0.3333, 0.4791], ["Si", 0.0, 0.6667, 0.4791], ["Si", 0.0, 0.1667, 0.4791], ["C", 0.1667, 0.6667, 0.4656], ["C", 0.3333, 0.0, 0.4656], ["C", 0.1667, 0.1667, 0.4656], ["C", 0.3333, 0.5, 0.4656], ["C", 0.5, 0.8333, 0.4656], ["C", 0.5, 0.3333, 0.4656], ["C", 0.6667, 0.6667, 0.4656], ["C", 0.8333, 0.0, 0.4656], ["C", 0.6667, 0.1667, 0.4656], ["C", 0.8333, 0.5, 0.4656], ["C", 0.0, 0.8333, 0.4656], ["C", 0.0, 0.3333, 0.4656], ["Si", 0.1667, 0.6667, 0.4251], ["Si", 0.3333, 0.0, 0.4251], ["Si", 0.1667, 0.1667, 0.4251], ["Si", 0.3333, 0.5, 0.4251], ["Si", 0.5, 0.8333, 0.4251], ["Si", 0.5, 0.3333, 0.4251], ["Si", 0.6667, 0.6667, 0.4251], ["Si", 0.8333, 0.0, 0.4251], ["Si", 0.6667, 0.1667, 0.4251], ["Si", 0.8333, 0.5, 0.4251], ["Si", 0.0, 0.8333, 0.4251], ["Si", 0.0, 0.3333, 0.4251], ["C", 1.0, 0.5, 0.4118], ["C", 0.1667, 0.8333, 0.4118], ["C", 0.0, 0.0, 0.4118], ["C", 0.1667, 0.3333, 0.4118], ["C", 0.3333, 0.6667, 0.4118], ["C", 0.3333, 0.1667, 0.4118], ["C", 0.5, 0.5, 0.4118], ["C", 0.6667, 0.8333, 0.4118], ["C", 0.5, 1.0, 0.4118], ["C", 0.6667, 0.3333, 0.4118], ["C", 0.8333, 0.6667, 0.4118], ["C", 0.8333, 0.1667, 0.4118], ["Si", 1.0, 0.5, 0.3712], ["Si", 0.1667, 0.8333, 0.3712], ["Si", 0.0, 0.0, 0.3712], ["Si", 0.1667, 0.3333, 0.3712], ["Si", 0.3333, 0.6667, 0.3712], ["Si", 0.3333, 0.1667, 0.3712], ["Si", 0.5, 0.5, 0.3712], ["Si", 0.6667, 0.8333, 0.3712], ["Si", 0.5, 1.0, 0.3712], ["Si", 0.6667, 0.3333, 0.3712], ["Si", 0.8333, 0.6667, 0.3712], ["Si", 0.8333, 0.1667, 0.3712], ["C", 0.1667, 0.6667, 0.3577], ["C", 0.3333, 0.0, 0.3577], ["C", 0.1667, 0.1667, 0.3577], ["C", 0.3333, 0.5, 0.3577], ["C", 0.5, 0.8333, 0.3577], ["C", 0.5, 0.3333, 0.3577], ["C", 0.6667, 0.6667, 0.3577], ["C", 0.8333, 0.0, 0.3577], ["C", 0.6667, 0.1667, 0.3577], ["C", 0.8333, 0.5, 0.3577], ["C", 0.0, 0.8333, 0.3577], ["C", 0.0, 0.3333, 0.3577], ["H", 0.1667, 0.6667, 0.3348], ["H", 0.3333, 0.0, 0.3348], ["H", 0.1667, 0.1667, 0.3348], ["H", 0.3333, 0.5, 0.3348], ["H", 0.5, 0.8333, 0.3348], ["H", 0.5, 0.3333, 0.3348], ["H", 0.6667, 0.6667, 0.3348], ["H", 0.8333, 0.0, 0.3348], ["H", 0.6667, 0.1667, 0.3348], ["H", 0.8333, 0.5, 0.3348], ["H", 0.0, 0.8333, 0.3348], ["H", 0.0, 0.3333, 0.3348], ["Si", 0.0046, 0.5042, 0.0004], ["Si", 0.1696, 0.8349, 0.0008], ["Si", 0.0025, 0.0032, 0.9979], ["Si", 0.1697, 0.3387, 0.999], ["Si", 0.3345, 0.669, 0.0017], ["Si", 0.3358, 0.1713, 0.0006], ["Si", 0.4996, 0.504, 0.0005], ["Si", 0.6686, 0.8369, 0.0004], ["Si", 0.5017, 0.0055, 0.0014], ["Si", 0.6643, 0.3329, 0.9987], ["Si", 0.8349, 0.6703, 0.9997], ["Si", 0.8376, 0.1736, 0.9987], ["C", 0.1686, 0.6697, 0.0144], ["C", 0.3334, 0.0035, 0.0139], ["C", 0.1675, 0.1702, 0.0122], ["C", 0.3331, 0.5021, 0.014], ["C", 0.5017, 0.8371, 0.0137], ["C", 0.5015, 0.3371, 0.0133], ["C", 0.6689, 0.6694, 0.0134], ["C", 0.8368, 0.0049, 0.0122], ["C", 0.6701, 0.1705, 0.0132], ["C", 0.8337, 0.5015, 0.0119], ["C", 0.0021, 0.8367, 0.0126], ["C", 0.0038, 0.3374, 0.0131], ["Si", 0.1668, 0.6669, 0.0544], ["Si", 0.333, 0.0005, 0.0542], ["Si", 0.1663, 0.1671, 0.0534], ["Si", 0.3326, 0.4998, 0.0542], ["Si", 0.5005, 0.8339, 0.0541], ["Si", 0.5004, 0.3339, 0.0538], ["Si", 0.6672, 0.6669, 0.0538], ["Si", 0.8343, 0.0011, 0.0533], ["Si", 0.6676, 0.1675, 0.0537], ["Si", 0.8328, 0.4998, 0.0533], ["Si", 0.0002, 0.8341, 0.0536], ["Si", 0.0009, 0.3339, 0.0537], ["C", 0.1667, 0.5, 0.0673], ["C", 0.3333, 0.8333, 0.0673], ["C", 0.1667, 1.0, 0.0673], ["C", 0.3333, 0.3333, 0.0673], ["C", 0.5, 0.6667, 0.0673], ["C", 0.5, 0.1667, 0.0673], ["C", 0.6667, 0.5, 0.0673], ["C", 0.8333, 0.8333, 0.0673], ["C", 0.6667, 1.0, 0.0673], ["C", 0.8333, 0.3333, 0.0673], ["C", 0.0, 0.6667, 0.0673], ["C", 0.0, 0.1667, 0.0673], ["Si", 0.1667, 0.5, 0.1078], ["Si", 0.3333, 0.8333, 0.1078], ["Si", 0.1667, 1.0, 0.1078], ["Si", 0.3333, 0.3333, 0.1078], ["Si", 0.5, 0.6667, 0.1078], ["Si", 0.5, 0.1667, 0.1078], ["Si", 0.6667, 0.5, 0.1078], ["Si", 0.8333, 0.8333, 0.1078], ["Si", 0.6667, 1.0, 0.1078], ["Si", 0.8333, 0.3333, 0.1078], ["Si", 0.0, 0.6667, 0.1078], ["Si", 0.0, 0.1667, 0.1078], ["C", 0.1667, 0.6667, 0.1214], ["C", 0.3333, 0.0, 0.1214], ["C", 0.1667, 0.1667, 0.1214], ["C", 0.3333, 0.5, 0.1214], ["C", 0.5, 0.8333, 0.1214], ["C", 0.5, 0.3333, 0.1214], ["C", 0.6667, 0.6667, 0.1214], ["C", 0.8333, 0.0, 0.1214], ["C", 0.6667, 0.1667, 0.1214], ["C", 0.8333, 0.5, 0.1214], ["C", 0.0, 0.8333, 0.1214], ["C", 0.0, 0.3333, 0.1214], ["Si", 0.1667, 0.6667, 0.1618], ["Si", 0.3333, 0.0, 0.1618], ["Si", 0.1667, 0.1667, 0.1618], ["Si", 0.3333, 0.5, 0.1618], ["Si", 0.5, 0.8333, 0.1618], ["Si", 0.5, 0.3333, 0.1618], ["Si", 0.6667, 0.6667, 0.1618], ["Si", 0.8333, 0.0, 0.1618], ["Si", 0.6667, 0.1667, 0.1618], ["Si", 0.8333, 0.5, 0.1618], ["Si", 0.0, 0.8333, 0.1618], ["Si", 0.0, 0.3333, 0.1618], ["C", 1.0, 0.5, 0.1751], ["C", 0.1667, 0.8333, 0.1751], ["C", 0.0, 0.0, 0.1751], ["C", 0.1667, 0.3333, 0.1751], ["C", 0.3333, 0.6667, 0.1751], ["C", 0.3333, 0.1667, 0.1751], ["C", 0.5, 0.5, 0.1751], ["C", 0.6667, 0.8333, 0.1751], ["C", 0.5, 1.0, 0.1751], ["C", 0.6667, 0.3333, 0.1751], ["C", 0.8333, 0.6667, 0.1751], ["C", 0.8333, 0.1667, 0.1751], ["Si", 1.0, 0.5, 0.2157], ["Si", 0.1667, 0.8333, 0.2157], ["Si", 0.0, 0.0, 0.2157], ["Si", 0.1667, 0.3333, 0.2157], ["Si", 0.3333, 0.6667, 0.2157], ["Si", 0.3333, 0.1667, 0.2157], ["Si", 0.5, 0.5, 0.2157], ["Si", 0.6667, 0.8333, 0.2157], ["Si", 0.5, 1.0, 0.2157], ["Si", 0.6667, 0.3333, 0.2157], ["Si", 0.8333, 0.6667, 0.2157], ["Si", 0.8333, 0.1667, 0.2157], ["C", 0.1667, 0.6667, 0.2292], ["C", 0.3333, 0.0, 0.2292], ["C", 0.1667, 0.1667, 0.2292], ["C", 0.3333, 0.5, 0.2292], ["C", 0.5, 0.8333, 0.2292], ["C", 0.5, 0.3333, 0.2292], ["C", 0.6667, 0.6667, 0.2292], ["C", 0.8333, 0.0, 0.2292], ["C", 0.6667, 0.1667, 0.2292], ["C", 0.8333, 0.5, 0.2292], ["C", 0.0, 0.8333, 0.2292], ["C", 0.0, 0.3333, 0.2292], ["H", 0.1667, 0.6667, 0.2521], ["H", 0.3333, 0.0, 0.2521], ["H", 0.1667, 0.1667, 0.2521], ["H", 0.3333, 0.5, 0.2521], ["H", 0.5, 0.8333, 0.2521], ["H", 0.5, 0.3333, 0.2521], ["H", 0.6667, 0.6667, 0.2521], ["H", 0.8333, 0.0, 0.2521], ["H", 0.6667, 0.1667, 0.2521], ["H", 0.8333, 0.5, 0.2521], ["H", 0.0, 0.8333, 0.2521], ["H", 0.0, 0.3333, 0.2521], ["O", 0.4421, 0.7456, 0.9174], ["O", 0.8395, 0.8407, 0.6667], ["O", 0.6859, 0.9944, 0.8556], ["Hf", 0.374, 0.7616, 0.7109], ["Hf", 0.554, 0.2769, 0.8255], ["Hf", 0.5396, 0.4865, 0.883], ["O", 0.9705, 0.3469, 0.6684], ["O", 0.7059, 0.2576, 0.7911], ["Hf", 0.1823, 0.0621, 0.7099], ["O", 0.4701, 0.9486, 0.6779], ["O", 0.7384, 0.5423, 0.863], ["O", 0.7456, 0.9203, 0.9052], ["Hf", 0.5198, 0.088, 0.7628], ["Hf", 0.6697, 0.6441, 0.819], ["O", 0.6027, 0.3462, 0.9015], ["O", 0.3355, 0.6711, 0.9662], ["O", 0.3828, 0.2004, 0.6869], ["Hf", 0.0372, 0.0913, 0.8214], ["O", 0.4198, 0.1479, 0.8557], ["O", 0.3368, 0.1759, 0.9649], ["O", 0.1458, 0.8609, 0.8575], ["O", 0.1717, 0.4935, 0.9144], ["O", 0.4916, 0.4985, 0.6233], ["O", 0.6728, 0.8347, 0.9656], ["Hf", 0.8017, 0.403, 0.8806], ["O", 0.8283, 0.1589, 0.6229], ["O", 0.3866, 0.5657, 0.8734], ["Hf", 0.4945, 0.2075, 0.934], ["Hf", 0.8362, 0.4091, 0.6532], ["Hf", 0.7273, 0.4378, 0.7643], ["O", 0.4323, 0.6508, 0.7347], ["O", 0.9998, 0.9845, 0.6225], ["O", 0.3349, 0.077, 0.7423], ["O", 0.1726, 0.332, 0.6236], ["O", 0.1759, 0.3444, 0.9625], ["O", 0.8542, 0.1972, 0.9641], ["Hf", 0.0026, 0.6734, 0.9369], ["Hf", 0.0035, 0.8114, 0.6493], ["Hf", 0.1625, 0.4949, 0.6508], ["O", 0.4924, 0.9833, 0.6204], ["O", 0.6425, 0.3166, 0.9637], ["O", 0.012, 0.0065, 0.9621], ["Hf", 0.3213, 0.9809, 0.8791], ["O", 0.3784, 0.8212, 0.8676], ["Hf", 0.5732, 0.3577, 0.709], ["O", 0.3625, 0.3582, 0.9163], ["O", 0.5971, 0.6293, 0.9161], ["O", 0.919, 0.7676, 0.9096], ["O", 0.8467, 0.6846, 0.9637], ["O", 0.2827, 0.4487, 0.6745], ["O", 0.6628, 0.4709, 0.8031], ["O", 0.133, 0.1508, 0.6747], ["O", 0.1211, 0.8819, 0.6846], ["Y", 0.9287, 0.0893, 0.6548], ["O", 0.8899, 0.4756, 0.9213], ["O", 0.865, 0.0402, 0.7988], ["O", 0.8437, 0.2501, 0.8981], ["Hf", 0.2028, 0.6215, 0.8777], ["O", 0.6328, 0.8099, 0.6224], ["O", 0.1139, 0.0137, 0.7904], ["O", 0.6732, 0.2898, 0.68], ["O", 0.7562, 0.5242, 0.7235], ["O", 0.1914, 0.7074, 0.7281], ["Y", 0.5432, 0.7804, 0.7688], ["O", 0.7265, 0.7459, 0.7792], ["Hf", 0.9752, 0.3413, 0.9339], ["Y", 0.494, 0.1309, 0.6538], ["Hf", 0.176, 0.1667, 0.9356], ["Hf", 0.451, 0.8105, 0.6474], ["O", 0.4868, 0.5112, 0.9662], ["O", 0.4709, 0.6313, 0.8079], ["O", 0.6539, 0.7118, 0.8592], ["O", 0.174, 0.5282, 0.8402], ["O", 0.3146, 0.6462, 0.6196], ["Hf", 0.3171, 0.4752, 0.8303], ["Y", 0.9959, 0.6897, 0.7159], ["O", 0.7182, 0.2681, 0.846], ["O", 0.6522, 0.254, 0.738], ["O", 0.9769, 0.9851, 0.861], ["O", 0.5546, 0.4707, 0.6748], ["Hf", 0.3731, 0.5387, 0.9352], ["O", 0.2602, 0.6865, 0.6703], ["O", 0.2207, 0.2855, 0.8079], ["O", 0.1748, 0.8218, 0.9652], ["O", 0.9562, 0.2094, 0.8428], ["O", 0.5025, 0.3726, 0.7526], ["O", 0.4891, 0.0112, 0.9666], ["O", 0.4729, 0.028, 0.9136], ["O", 0.0288, 0.1854, 0.9136], ["Hf", 0.3616, 0.847, 0.9404], ["O", 0.5019, 0.9253, 0.7396], ["O", 0.8912, 0.7695, 0.8217], ["O", 0.0182, 0.5147, 0.9653], ["O", 0.155, 0.8269, 0.6216], ["O", 0.5375, 0.7334, 0.6745], ["Hf", 0.3341, 0.3218, 0.6562], ["O", 0.2596, 0.0742, 0.9118], ["Hf", 0.9409, 0.7611, 0.8636], ["Hf", 0.9423, 0.8234, 0.7752], ["Hf", 0.2971, 0.2123, 0.7689], ["O", 0.1895, 0.7654, 0.9122], ["O", 0.0003, 0.4967, 0.6213], ["Hf", 0.7693, 0.7947, 0.9342], ["O", 0.6709, 0.3218, 0.6227], ["O", 0.0084, 0.8888, 0.7353], ["O", 0.9932, 0.5856, 0.8712], ["O", 0.9223, 0.6315, 0.7676], ["O", 0.8171, 0.6655, 0.6223], ["O", 0.5727, 0.9786, 0.7953], ["O", 0.1734, 0.1995, 0.7378], ["Hf", 0.8832, 0.0968, 0.8798], ["Hf", 0.5603, 0.8099, 0.8789], ["O", 0.4747, 0.4178, 0.8417], ["Hf", 0.6501, 0.6649, 0.653], ["Hf", 0.7475, 0.1198, 0.8177], ["O", 0.9197, 0.6076, 0.6693], ["O", 0.4236, 0.1541, 0.7951], ["O", 0.3457, 0.1779, 0.6241]]}, "definitions": "The barrier for holes is the channel's valence edge less the insulator's, and that for electrons is the insulator's conduction edge less the channel's. By our own rule, the glass's valence edge passes over one filled level for every 20 anions, which in oxides usually puts it 0.2 to 0.7 eV under the highest, and with nitrogen can put it further. Its conduction edge passes over up to as many empty levels that are spread over fewer than ten atoms.", "run_times": ["r²SCAN and HSE06 on the channel's crystal (8 atoms): 8 s on 16 vCPUs (Intel Xeon).", "melt, quench and vibrations of the glass with PET-MAD, 6 runs (106 atoms): 2,317 to 2,906 s each on 4 vCPUs (AMD EPYC).", "r²SCAN relaxation of the glass in the DFT code, 6 runs (106 atoms): 122 to 735 s each on 16 vCPUs (AMD EPYC, Intel Xeon).", "levels of the glass in the DFT code, once with HSE06 and twice with dielectric-dependent PBE0, 6 runs (106 atoms): 489 to 1,132 s each on 16 vCPUs (AMD EPYC, Intel Xeon).", "melt and quench of the insulator on the channel with PET-MAD, 10 runs (286 atoms): 1,287 to 5,938 s each on 16 vCPUs (AMD EPYC).", "r²SCAN relaxation of the stack in the DFT code, 10 runs (382 atoms): 294 to 981 s each on 16 vCPUs (AMD EPYC, Intel Xeon)."]}